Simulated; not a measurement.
{"formula": "Sr3MgPtO6", "space_group": "R-3c", "property": "large polarons", "method": {"name": "r²SCAN, by Fröhlich's model and Feynman's solution of it, from the band masses, the Born charges and the vibrations at Γ", "program": "dft", "known_error": "In our tests on six simple semiconductors and halides, the electrons' coupling lay within 20% of the value that follows from measurements in five (listed by Devreese, arXiv:cond-mat/0004497) and was half of it in CuCl (whose measured phonon we took from memory), and holes, edges of d or f bands and compounds of Pb, Bi or Po weren't tested."}, "notes": ["Spin–orbit coupling is left out. Where the edge is made of the p, d or f levels of Pt, it can change a mass severalfold, and the other values change with the mass.", "Masses are in electron masses, at the polar phonons' energy from each band edge, and α is the Fröhlich coupling. The model leaves out short-range forces, which can trap a carrier whatever its α.", "Here k is in the reciprocal vectors of the cell that is given.", "The remaining notes are on the crystal's structure and ground state.", "In our tests on compounds of Rh, Ir, Pd, Pt or Au with oxygen or a halogen, the gap in r²SCAN was typically 30 to 50% narrower than HSE06's, which may itself be too wide."], "values": {"electron_frohlich_coupling": null, "electron_polaron_binding_meV": null, "electron_polaron_mass_m_e": null, "hole_frohlich_coupling": null, "hole_polaron_binding_meV": null, "hole_polaron_mass_m_e": null, "mean_longitudinal_polar_phonon_meV": 52}, "structure": {"cell": {"a": 9.637, "c": 11.114}, "sites": [["Sr", "18e", 0.3655, 0, 0.25], ["Mg", "6a", 0, 0, 0.25], ["Pt", "6b", 0, 0, 0], ["O", "36f", 0.0211, 0.1724, 0.3841]], "relaxed_in": "r²SCAN", "starting_structure": "a measured one from the Crystallography Open Database"}, "ground_state": {"method": "r²SCAN", "program": "dft", "energy_above_hull_meV_per_atom": 0, "magnetic_order": "none"}, "notes_on_the_results": {"notes": ["ε∞ is 4.13 and ε₀ is 11.7, and 1/ε∞ − 1/ε₀, as a mean over directions, is 0.157. The longitudinal polar modes that screen most lie between 25 and 82 meV. One mean stands for them only roughly.", "Electrons, at a point near k = (0.46, 0, 0.25): their bands are flat in some direction, so they have no mass, and the model doesn't apply.", "Holes, at Γ: the conductivity mass is 1.9, and α uses ⟨√m⟩² = 2.1. Summed over the polar modes, α is 3.85, and with a mean phonon of 52 meV the length √(ħ/2mω) is 5.9 Å. The polaron is bound by 210 meV, and its mass is 5.4. With the band's anisotropy, the coupling is taken to add to the polaron's mass as α = 4.27 would in a round band. By direction and band, the masses run from about 1.1 to 3.4 or more, so one mass stands for them only roughly. So heavy a carrier, with so short a length, may really be a small polaron, which this model doesn't describe. None of these numbers for the holes counts as a value, since in r²SCAN another valley at the zone-boundary point k = (0.5, 0.5, 0), or a flat stretch of the band, lies within 0.05 eV of their edge, and the model leaves that out."]}, "run_times": {"this_property": ["r²SCAN DFPT Γ-point phonons, permittivity and Born charges with their ground state (22 atoms, 32 k-points, 32-point k-mesh for the density and further k-points of its own for the field's response): 38 s on 16 vCPUs (AMD EPYC).", "r²SCAN single point with band energies, 2 runs (22 atoms, 32 k-points): 10 s (bands at 56 k-points) and 20 s (bands at 197 k-points) on 16 vCPUs (AMD EPYC).", "r²SCAN single point with band energies, 4 runs (22 atoms, 32 k-points): from 7 s (bands at 1 k-point) to 12 s (bands at 25 k-points) on 4 vCPUs (AMD EPYC), summing to 42 s.", "Together these used 21 vCPU-minutes."]}}